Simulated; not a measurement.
{"formula": "Ba3CrO6", "space_group": "Cmc2_1", "property": "large polarons", "method": {"name": "r²SCAN, by Fröhlich's model and Feynman's solution of it, from the band masses, the Born charges and the vibrations at Γ", "program": "dft", "known_error": "In our tests on six simple semiconductors and halides, the electrons' coupling lay within 20% of the value that follows from measurements in five (listed by Devreese, arXiv:cond-mat/0004497) and was half of it in CuCl (whose measured phonon we took from memory), and holes, edges of d or f bands and compounds of Pb, Bi or Po weren't tested."}, "notes": ["Masses are in electron masses, at the polar phonons' energy from each band edge, and α is the Fröhlich coupling. The model leaves out short-range forces, which can trap a carrier whatever its α.", "Here k is in the reciprocal vectors of the cell that is given."], "caution": "Some of these results are doubtful; see the notes after them.", "values": {"electron_frohlich_coupling": null, "electron_polaron_binding_meV": null, "electron_polaron_mass_m_e": null, "hole_frohlich_coupling": 11.4, "hole_polaron_binding_meV": null, "hole_polaron_mass_m_e": null, "mean_longitudinal_polar_phonon_meV": 35}, "structure": {"cell": {"a": 10.083, "b": 12.743, "c": 6.285}, "sites": [["Ba", "4a", 0, 0.0964, 0], ["Ba", "8b", 0.206, 0.4017, 0.0157], ["Cr", "4a", 0, 0.3142, 0.5646], ["O", "4a", 0, 0.3038, 0.3037], ["O", "4a", 0, 0.4385, 0.6426], ["O", "8b", 0.1315, 0.2579, 0.6694], ["O", "8b", 0.1624, 0.0046, 0.2599]], "relaxed_in": "r²SCAN", "starting_structure": "a calculated one from the Alexandria database"}, "ground_state": {"method": "r²SCAN", "program": "dft", "energy_above_hull_meV_per_atom": 18, "magnetic_order": "none"}, "notes_on_the_results": {"notes": ["ε∞ is 3.99 and ε₀ is 11.2, and 1/ε∞ − 1/ε₀, as a mean over directions, is 0.161. The longitudinal polar modes that screen most lie between 12 and 113 meV. One mean stands for them only roughly.", "Electrons, at a point near k = (0, 0, 0.22): the conductivity mass is 10, and α uses ⟨√m⟩² = 7.7. Summed over the polar modes, α is 9.42, and with a mean phonon of 35 meV the length √(ħ/2mω) is 3.8 Å. The polaron is bound by 429 meV, and its mass is 930. With the band's anisotropy, the coupling adds to the polaron's mass, to first order, as α = 10.53 would in a round band. By direction and band, the masses run from about 3.4 to 18 or more, so one mass stands for them only roughly. The polaron's binding and mass are unsure, since so strongly coupled a carrier may well trap itself and hop, which a large polaron's model doesn't describe. Many carriers would lie further from the edge than the band was followed, so the conductivity mass and the polaron's mass are rough. None of these numbers for the electrons counts as a value, since in r²SCAN another valley at a point near k = (0.5, 0.49, 0.32), or a flat stretch of the band, lies within 0.05 eV of their edge, and the model leaves that out.", "Holes, at the zone-boundary point k = (0, 1, 0): the conductivity mass is 3.3, and α uses ⟨√m⟩² = 11. Summed over the polar modes, α is 11.45, and with a mean phonon of 34 meV the length √(ħ/2mω) is 3.2 Å. The polaron is bound by 566 meV, and its mass is 4000. With the band's anisotropy, the coupling adds to the polaron's mass, to first order, as α = 23.12 would in a round band. By direction and band, the masses run from about 1.1 to 180 or more, so one mass stands for them only roughly. The polaron's binding and mass count as no value, since so strongly coupled a carrier may well trap itself and hop, which a large polaron's model doesn't describe. Many carriers would lie further from the edge than the band was followed, so the conductivity mass and the polaron's mass are rough.", "Each band within 0.12 eV of an edge is calculated out to 0.4 Å⁻¹ from it, and interpolated smoothly between the calculated directions. The conductivity mass is from the carriers' mean squared speed in those bands, by Boltzmann's weights. Their kT is set to two fifths of the phonons' energy, so that a parabolic band's current would be carried at that energy.", "For the coupling and the range of masses, a band is taken as a parabola in each direction, which understates α and the polaron's mass where it flattens further out. Where it doesn't reach the phonons' energy, the parabola is fitted where it comes nearest to that, and is rough. In the coupling, a split-off band counts by its Boltzmann factor at 300 K, or is left out if it's over 0.04 eV away and flat in some direction. A polaron's mass is the conductivity mass times the factor that Feynman's whole solution gives for the ellipsoid that best fits its band.", "With so narrow a calculated gap, ε∞ and a light band's mass can be far off, and the polarons' values with them.", "The remaining notes are on the crystal's structure and ground state.", "At its size, the gap in r²SCAN is typically 20 to 40% too narrow, by our tests, and can be under half the real one."]}, "run_times": {"this_property": ["r²SCAN DFPT Γ-point phonons, permittivity and Born charges with their ground state (20 atoms, 54 k-points, further k-points of its own for the field's response): 1.8 min on 16 vCPUs (AMD EPYC).", "r²SCAN single point with band energies, 2 runs (20 atoms, 54 k-points): 18 s (bands at 56 k-points) and 29 s (bands at 106 k-points) on 16 vCPUs (AMD EPYC).", "r²SCAN single point with band energies, 4 runs (20 atoms, 54 k-points): from 28 s (bands at 1 k-point) to 48 s (bands at 15 k-points) on 4 vCPUs (AMD EPYC), summing to 2.5 min.", "r²SCAN single point with band energies (20 atoms, 54 k-points, bands at 169 k-points): 2.0 min on 4 vCPUs (Intel Xeon).", "Together these used 60 vCPU-minutes."]}}